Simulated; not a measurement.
{"formula": "YVO4", "space_group": "I4_1/amd", "property": "an insulator's onset of absorption, refractive index and limiting solar efficiency", "method": {"name": "an absorption spectrum, starting from the crystal as relaxed in r²SCAN", "program": "dft", "settings": {"gap": "G0W0", "wavelength": 589, "thickness": 500}, "run_in": "r²SCAN", "by_quantity": ["optical gap: r²SCAN with independent particles and G₀W₀'s gap, where absorption reaches 1 per μm", "band gap: G₀W₀ from r²SCAN", "birefringence: r²SCAN with independent particles and G₀W₀'s gap, at 589 nm; in size", "birefringence: r²SCAN with independent particles and G₀W₀'s gap, at long wavelengths; in size", "electronic permittivity: r²SCAN with independent particles and G₀W₀'s gap; a mean over directions", "refractive index: r²SCAN with independent particles and G₀W₀'s gap, at 589 nm; a mean over directions", "refractive index: r²SCAN with independent particles and G₀W₀'s gap, at long wavelengths; a mean over directions"], "in_general": "Direct transitions are summed as independent particles, usually on r²SCAN's bands, and all are moved by one shift, to the chosen method's least direct gap. Excitons, local fields, phonons and spin–orbit coupling are left out. G₀W₀'s gap includes the DFT code's correction for its incomplete basis. Abbe numbers are typically a quarter too high, and absorption near the edge is often only half the measured. The DFT code gives the shifted dielectric function and the gap's transitions, from few k-points, since it interpolates by k·p theory. Our own scripts work out the absorption, indices, Kane energy and a film's limiting efficiency under NREL's ASTM G173 spectrum.", "caveats": ["A shift to G₀W₀'s gap, with no excitons to draw the absorption back down, tends to make the index and its dispersion too low, most where the gap is wide."]}, "notes": ["A shift to G₀W₀'s gap, with no excitons to draw the absorption back down, tends to make the index and its dispersion too low, most where the gap is wide. Our tests of the index and the Abbe number were with HSE06's gap."], "caution": "Some of these results are doubtful; see the notes after them.", "structure": {"origin_choice": 2, "cell": {"a": 7.129, "c": 6.284}, "sites": [["Y", "4a", 0, 0.75, 0.125], ["V", "4b", 0, 0.25, 0.375], ["O", "16h", 0, 0.066, 0.2014]], "relaxed_in": "r²SCAN", "starting_structure": "a measured one from the Crystallography Open Database"}, "values": {"photon_energy_at_which_absorption_reaches_1_per_μm_in_eV": "5.33 (0.36 eV above the gap)", "height_of_the_onset_of_absorption_above_the_band_gap_in_eV": 0.36, "Kane_energy_of_the_transition_across_the_least_direct_gap_in_eV": 0.0, "spread_of_the_onset_of_absorption_between_polarisations_in_eV": 0.07, "absorption_coefficient_at_589_nm_in_per_μm": 0, "limiting_solar_efficiency_of_a_film_500_nm_thick_in_%": 0, "refractive_index_at_589_nm": 2.03, "refractive_index_at_589_nm_if_that_lies_below_the_direct_gap": 2.03, "long-wave_refractive_index_by_independent_particles": 1.99, "electronic_permittivity_by_independent_particles": 3.95, "birefringence_at_589_nm": 0.171, "birefringence_at_589_nm_if_that_lies_below_the_direct_gap": 0.171, "long-wave_birefringence_by_independent_particles": 0.159, "Abbe_number": 33.4, "band_gap_by_G₀W₀_to_which_the_spectrum_is_moved_in_eV": 4.97}, "notes_on_the_results": {"notes": ["Optical spectrum by independent particles, in the DFT code with r²SCAN, without excitons, local fields, phonons or spin–orbit coupling. Every transition is moved up by 1.63 eV, which makes the least direct gap the same as in G₀W₀ from r²SCAN, 4.97 eV. That is also its band gap.", "The transition across r²SCAN's least direct gap, at Γ, is forbidden or nearly so: its Kane energy 2|p|²/m is under 0.01 eV. The first one at that point whose mean Kane energy is 1 eV or more lies 0.45 eV higher.", "Averaged over polarisations, absorption reaches 1 per μm (10⁴ cm⁻¹) at 5.33 eV, which is 0.36 eV above the band gap of 4.97 eV, and 10 per μm at 5.67 eV. At 589 nm (2.10 eV) there is none. Direct absorption that is under 1 per μm, but can still matter in a thick piece, begins at the least direct gap of 4.97 eV.", "The polarisations' onsets lie close together: their spread, from where one reaches 1 per μm to where all do, is 0.07 eV.", "Up to 12 eV, the mean ε₂ has peaks of 5.8 at 6.1 eV, 4.1 at 6.8 eV, 6.4 at 8.6 eV and 5.2 at 10.8 eV.", "With the ions held, the mean permittivity is 3.95 in the static limit, for a long-wave index of 1.99 and a birefringence of 0.159. At 589 nm the mean refractive index is 2.03 (1.97 across c and 2.14 along c), with a birefringence of 0.171. The mean index rises by 0.0308 from 656 to 486 nm, for an Abbe number of 33.4.", "So wide a gap takes little sunlight: a film 500 nm thick would have a limiting efficiency of 0.0%.", "The compact d levels of V converge very slowly with the basis in GW, so where they form a band edge, the gap rests on the DFT code's correction for that basis, and may be off by a few tenths of an eV. But its accuracy isn't established for V, where the error may be larger."], "on_the_method": {"caveats": ["The compact d levels of V converge very slowly with the basis in GW, so where they form a band edge, the gap rests on the DFT code's correction for that basis, and may be off by a few tenths of an eV. But its accuracy isn't established for V, where the error may be larger."]}}, "run_times": {"this_calculation": ["G₀W₀@r²SCAN quasiparticle energies with their ground state, 2 runs (12 atoms, 32 k-points, 411 bands, 100 eV screening cutoff): 2.6 to 3.0 min each on 4 vCPUs (AMD EPYC).", "G₀W₀@r²SCAN quasiparticle energies with their ground state, 2 runs (12 atoms, 4×4×4 k-mesh, 411 bands, 100 eV screening cutoff): 2.9 to 3.5 min each on 16 vCPUs (AMD EPYC).", "r²SCAN single point with band energies (12 atoms, 4×4×4 k-mesh, bands at 10 k-points): 4 s on 4 vCPUs (AMD EPYC).", "G₀W₀@r²SCAN quasiparticle energies without the basis correction, with their ground state (12 atoms, 4×4×4 k-mesh, 411 bands, 100 eV screening cutoff): 42 s on 4 vCPUs (Intel Xeon).", "G₀W₀@r²SCAN quasiparticle energies with the basis correction, with their ground state (12 atoms, 4×4×4 k-mesh, 300 bands, 100 eV screening cutoff): 43 s on 4 vCPUs (Intel Xeon).", "r²SCAN single point with independent-particle optics (12 atoms, 5×5×5 k-mesh, 56 empty bands, k·p interpolation between the k-points): 2.9 min on 4 vCPUs (Intel Xeon).", "r²SCAN single point with independent-particle optics (12 atoms, 5×5×5 k-mesh, 1 k-point for the optics, 40 empty bands): 14 s on 4 vCPUs (Intel Xeon).", "Together these used 2.4 vCPU-hours."]}}